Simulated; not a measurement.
{"formula": "Rb2NaPaTe4", "space_group": "P2/m", "property": "lattice thermal conductivity", "of": {"temperature_K": 600}, "method": {"name": "the phonons' Boltzmann equation with three-phonon, four-phonon and isotope scattering, and wave-like tunnelling between branches, on forces from r²SCAN+rVV10", "program": "The DFT code, phono3py 4.13 and FourPhonon 1.3, with our own scripts for the force constants", "known_error": "In our tests near 300 K, some in PBEsol, crystals that were too anharmonic for this method or had imaginary modes came out at 0.3 to 4 times the measured value."}, "notes": ["Rb and Na are ordered here on sites with like surroundings, over which a real sample may mix them at random. The conductivity is the ordered model's. Scattering by disorder is left out, so the disordered alloy's may be several times lower, above all where it mixes unlike masses.", "An element's sites are numbered in the order in which the structure lists them.", "Pa is taken as one isotope, and the defects that radioactive decay leaves in a real crystal, which lower its conductivity, are left out.", "Wavevectors q are in the reciprocal axes of the conventional cell.", "The vibrations are calculated without spin–orbit coupling, which can shift them with such heavy atoms.", "The remaining notes are on the crystal's structure and ground state.", "Few compounds of Pa have been made, so a missing competing phase is likelier than usual.", "Without spin–orbit coupling, a narrow gap in r²SCAN+rVV10 of a compound of Sb, Te, Hg or Tl can be too wide as well as too narrow.", "With spin–orbit coupling a gap in r²SCAN+rVV10 is usually too narrow, so it needn't be nearer the real one than the gap without."], "caution": "Some of these results are doubtful; see the notes after them.", "structure": {"cell": {"a": 7.904, "b": 4.607, "c": 8.699, "beta": 107.23}, "sites": [["Rb", "1a", 0, 0, 0], ["Rb", "1e", 0.5, 0.5, 0], ["Na", "1f", 0, 0.5, 0.5], ["Pa", "1g", 0.5, 0, 0.5], ["Te", "2m", 0.2601, 0, 0.7005], ["Te", "2n", 0.2829, 0.5, 0.302]], "relaxed_in": "r²SCAN+rVV10", "starting_structure": "a calculated one from the Alexandria database"}, "values": {"conductivity_W_per_m_K": null}, "ground_state": {"method": "r²SCAN+rVV10", "program": "dft", "energy_above_hull_meV_per_atom": 6, "magnetic_order": "none"}, "notes_on_the_results": {"notes": ["The conductivity isn't settled, since in displacements as large as thermal motion's at 600 K the cubic forces are 34.0% of the harmonic ones, and we trust force constants of the lattice at rest only up to 30%. The fitted force constants give no imaginary phonon.", "Its phonons' widths are on average 8.2% of their frequencies, where we trust this perturbation theory only up to 8%. Without four-phonon scattering, whose calculated rates are unsure once they are so high, the mean width would be 4.0%. The solution itself came to 0.59 W/(m K), as a mean over directions. That and the figures below may be far off, and count as no values. In our tests, crystals that were too anharmonic mostly came out at 0.4 to 0.9 times their measured conductivities, but CuI at 4 times. The force constants were fitted to the forces in 178 randomly displaced supercells, with Born charges found by perturbation theory with r²SCAN.", "By direction, the solution came to 0.44 W/(m K) along a, 0.68 along b and 0.66 along c, and its principal values are 0.41, 0.67 and 0.68. The lowest lies 4° from the normal to b and c.", "The heat capacity is 1.09 MJ/(m³ K). In displacements as large as classical thermal motion's, the cubic forces are 34% of the harmonic ones. The strongest bonds set that figure, which says little of a loosely held atom. Over all the modes, most of which carry little heat, the phonons' widths are on average 8.2% of their frequencies, and would be 4.0% without four-phonon scattering. Four-phonon collisions make 21% of the scattering of those that carry the heat.", "Half of the heat is carried by phonons below 31 cm⁻¹, and nine tenths below 73, in a spectrum that reaches 188. Half is carried by free paths of over 5.7 nm, in modes that hold 2.9% of the heat capacity. Half is carried by phonons that are faster than 1.3 km/s, and half by those that live longer than 4.2 ps. These medians follow whichever modes still carry the heat, so more scattering can raise them.", "By frequency, in steps of 20 cm⁻¹ from zero, the shares of the heat are 28, 37, 18, 9, 2 and 2%, with 3% above 120. By branch, counted from the lowest at each wavevector, the first 6 carry 25, 24, 22, 7, 4 and 1%, and the other 18 together 17%.", "These are the 8 modes with the largest shares of the heat on this mesh of 1,377 wavevectors, each with its number of equivalent wavevectors, its frequency, speed and lifetime, and their joint share: branch 3 at q = (0, 1/17, 0), ×2, 13 cm⁻¹, 3.0 km/s, 30 ps, 1.9%; branch 2 at q = (1/9, 0, −1/9), ×2, 7 cm⁻¹, 1.3 km/s, 140 ps, 1.9%; branch 3 at q = (0, 0, 1/9), ×2, 13 cm⁻¹, 2.8 km/s, 29 ps, 1.7%; branch 1 at q = (1/9, 1/17, 0), ×4, 9 cm⁻¹, 1.4 km/s, 57 ps, 1.5%; branch 3 at q = (1/9, 0, 0), ×2, 12 cm⁻¹, 2.4 km/s, 27 ps, 1.2%; branch 3 at q = (0, 1/17, 1/9), ×4, 19 cm⁻¹, 3.0 km/s, 6.2 ps, 0.7%; branch 1 at q = (1/9, 0, 1/9), ×2, 10 cm⁻¹, 1.3 km/s, 68 ps, 0.7%; branch 1 at q = (0, 1/17, 1/9), ×4, 9 cm⁻¹, 1.5 km/s, 26 ps, 0.7%. The modes nearest Γ also stand for the longer waves that the mesh misses, so their shares, and those of the lowest frequencies, depend on the mesh. The four-phonon rates are sampled at random, so the lifetime and share of a mode that is scattered mostly that way can be far off.", "It would be 28% higher without four-phonon scattering, the same with one isotope of each element, and the same by relaxation times, which treat every collision as resisting the flow. Tunnelling between modes gives 20% of it, or 0.12 W/(m K), which is left out of the shares of the heat above. Our own correction for the longest sound waves, which phono3py's mesh samples poorly, gives 6% of the conductivity. In grains of 100 nm, whose walls scatter every phonon, it is 0.53 W/(m K), or 90% as much. That includes 0.12 W/(m K) of tunnelling, which was calculated again with the walls' scattering added to the modes' widths. Of the heat in those grains, tunnelling aside, half is carried below 34 cm⁻¹ and nine tenths below 76, and the lowest three branches carry 67%. With tunnelling, the conductivity within such a grain is 0.39 W/(m K) along a, 0.62 along b and 0.60 along c. Tunnelling isn't calculated again for the mean values without four-phonon scattering and with one isotope of each element, but is held at 0.12 W/(m K).", "By the fitted force constants, the lowest optical mode at Γ is 43 cm⁻¹, with 52% of its kinetic energy on Te (34% on Te1 and 19% on Te2), 34% on Rb (23% on Rb2 and 11% on Rb1) and 11% on Pa; and the lowest mode of the waves that double the cell, at q = (1/2, 0, 1/2), is 24 cm⁻¹, moving the atoms mostly along b, with 46% of its kinetic energy on Te (40% on Te2), 37% on Pa and 17% on Rb (17% on Rb1). Under 40 cm⁻¹ the fit can be off by tens of cm⁻¹, and can hide a weak instability. A mode can be low because its atoms are heavy, so these shares needn't show which atom is held most loosely.", "At 600 K its phonons are strongly damped. Heat then also shifts their frequencies, which is left out, and can change the value by a third or more.", "A separate calculation of its harmonic spectrum, by frozen waves, found no imaginary mode at its own wavevectors."]}, "run_times": {"this_property": ["Drawing of randomly displaced supercells: 1 s on 4 vCPUs (AMD EPYC).", "r²SCAN+rVV10 single point, 102 runs: from 7 s to 46 s (both of those: 40 atoms, 4 k-points) on 16 vCPUs, summing to 31 min.", "r²SCAN+rVV10 single point, 80 runs: from 25 s (32 atoms, 4 k-points) to 52 s (24 atoms, 2×2×2 k-mesh) on 4 vCPUs (Intel Xeon), summing to 50 min.", "r²SCAN DFPT permittivity and Born charges with their ground state (8 atoms, 80 k-points, 96-point k-mesh for the field's response in a reduced basis, 384-point k-mesh for the sum of the electric susceptibility): 4.5 min on 16 vCPUs (Intel Xeon).", "phono3py and FourPhonon, phonon Boltzmann transport with three-phonon scattering and randomly sampled four-phonon processes, after a fit of force constants to given forces (8 atoms, 1,377 three-phonon q-points): 5.3 min on 16 vCPUs (AMD EPYC).", "Together these used 14 vCPU-hours."]}}